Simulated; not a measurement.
{"formula": "C4H16Br6N2Sn", "space_group": "Pnnm", "property": "electric field gradients and quadrupole couplings", "method": {"name": "r²SCAN+rVV10", "program": "dft", "known_error": "In our tests on 74 crystals, 83 quadrupole couplings of various elements lay typically 10% from the measured ones, and within 25% four times in five, though small ones can be far off."}, "notes": ["The gradients are for atoms at rest. Vzz is the tensor's principal value of largest size. A coupling is the size of eQVzz/h, for the isotope's tabulated quadrupole moment Q (Stone, IAEA, INDC(NDS)-0833, 2021). A site's number counts its element's sites in the structure's order.", "Spin–orbit coupling is left out, which can move the gradients at and beside Sn. In our tests it moved some heavy elements' by next to nothing, and Bi's in Bi₂Se₃ by over half.", "Our tests had no ²H, and no ¹⁴N in a molecule. Where water or a CH₃, NH₃ or NH₄ group turns, a measured coupling is an average, and can be far smaller.", "The remaining notes are on the crystal's structure and ground state.", "In a crystal of molecules, the gap in r²SCAN+rVV10 was typically 35 to 45% narrower than by G₀W₀ in our tests."], "caution": "Some of these results are doubtful; see the notes after them.", "values": {"sites": {"N": {"Vzz_1e21_V_per_m2": -1.35, "asymmetry": 0.99, "isotope": "14N", "quadrupole_coupling_size_MHz": 0.669, "highest_NQR_line_MHz": 0.668}, "H1": {"Vzz_1e21_V_per_m2": 2.81, "asymmetry": 0.08, "isotope": "2H", "quadrupole_coupling_size_MHz": 0.194, "highest_NQR_line_MHz": 0.15}, "H2": {"Vzz_1e21_V_per_m2": 2.78, "asymmetry": 0.08, "isotope": "2H", "quadrupole_coupling_size_MHz": 0.192, "highest_NQR_line_MHz": 0.148}, "H3": {"Vzz_1e21_V_per_m2": 2.77, "asymmetry": 0.09, "isotope": "2H", "quadrupole_coupling_size_MHz": 0.191, "highest_NQR_line_MHz": 0.148}, "H4": {"Vzz_1e21_V_per_m2": 3.01, "asymmetry": 0.01, "isotope": "2H", "quadrupole_coupling_size_MHz": 0.208, "highest_NQR_line_MHz": 0.157}, "H5": {"Vzz_1e21_V_per_m2": 2.74, "asymmetry": 0.09, "isotope": "2H", "quadrupole_coupling_size_MHz": 0.189, "highest_NQR_line_MHz": 0.146}, "Sn": {"Vzz_1e21_V_per_m2": -0.24, "asymmetry": 0.35}, "C1": {"Vzz_1e21_V_per_m2": 4.08, "asymmetry": 0.01}, "C2": {"Vzz_1e21_V_per_m2": 4.24, "asymmetry": 0.05}, "Br1": {"Vzz_1e21_V_per_m2": 38.2, "asymmetry": 0.21, "Vzz_axis": "towards a neighbouring Sn", "isotope": "79Br", "quadrupole_coupling_size_MHz": 285, "highest_NQR_line_MHz": 144}, "Br2": {"Vzz_1e21_V_per_m2": 37.3, "asymmetry": 0.08, "Vzz_axis": "towards a neighbouring Sn", "isotope": "79Br", "quadrupole_coupling_size_MHz": 279, "highest_NQR_line_MHz": 139}}}, "structure": {"cell": {"a": 7.461, "b": 14.633, "c": 7.469}, "sites": [["N", "4g", 0.3188, 0.3668, 0], ["H", "4g", 0.0628, 0.4266, 0], ["H", "4g", 0.445, 0.7105, 0], ["H", "8h", 0.0806, 0.3213, 0.1195], ["H", "8h", 0.1417, 0.9044, 0.3907], ["H", "8h", 0.1286, 0.7397, 0.3809], ["Sn", "2a", 0, 0, 0], ["C", "4g", 0.1207, 0.3585, 0], ["C", "4g", 0.4117, 0.2772, 0], ["Br", "4g", 0.1856, 0.848, 0], ["Br", "8h", 0.21, 0.0664, 0.2495]], "relaxed_in": "r²SCAN+rVV10", "starting_structure": "a calculated one from the Materials Project"}, "ground_state": {"method": "r²SCAN+rVV10", "program": "dft", "energy_above_hull_meV_per_atom": 61, "magnetic_order": "none"}, "notes_on_the_results": {"notes": ["By Löwdin's projections, Br1's p orbital along the axis of Vzz holds 1.57 electrons, and the two across it 1.95 each on average; Br2's p orbital along the axis of Vzz holds 1.58 electrons, and the two across it 1.94 each on average. These counts move charge from anions to cations, so they compare only between sites with like neighbours, and to about 0.03 electron. In our tests such counts followed large changes of a gradient, but not always those of about 10%.", "Where the asymmetry is near 1, Vzz's sign and axis say little."]}, "run_times": {"this_property": ["r²SCAN+rVV10 single point with electric field gradients (58 atoms, 48 k-points): 22 s on 16 vCPUs (AMD EPYC).", "r²SCAN+rVV10 single point (58 atoms, 48 k-points): 30 s on 16 vCPUs (AMD EPYC).", "Together these used 14 vCPU-minutes."]}}